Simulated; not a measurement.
{"formula": "MgCdSi2P4", "space_group": "I-4", "property": "point defect", "of": {"defect": "Dy on Cd's site"}, "method": {"name": "HSE06 supercell at one k-point, with the atoms held where r²SCAN left them after a search in PBEsol, and corrected for its size, with the 4f electrons of Dy held in the core, as many as Dy³⁺ has", "program": "VASP 6.6.1, with our DFT code for the band gap and the permittivities, and pydefect 0.10.1 for the correction", "known_error": "This sort of defect wasn't checked systematically, but donors' levels deeper than 0.1 eV were 0.3 eV from measured ones on average, and anion vacancies' 0.5 eV; any level at which the 4f shell of Dy gains or loses an electron is missing, and so is any charge that needs one."}, "notes": ["Charges from +1 to −3 were calculated, in a supercell of 48 atoms whose images lie 10.4 Å apart. There, at one mean-value k-point, away from Γ, VASP relaxed 19 defect structures with PBEsol, and then, with r²SCAN, the best at each charge that the defect held. A relaxation stops, often at its first step in the second functional, once it is predicted to gain under 4 meV more in the first or 8 meV in the second, and that gain is counted. One that runs out of steps may have up to 50 meV left. The size correction (after Kumagai and Oba) uses a static permittivity of 10.9 to 11.1 by axis.", "Only the nearest neighbours are listed, so longer bonds may be left out.", "The remaining notes are on the crystal's structure and ground state.", "The gap in r²SCAN is typically 20 to 30% too narrow, by our tests."], "caution": "Some of these results are doubtful; see the notes after them.", "values": {"host_band_gap_eV": 2.11, "stable_charges": [1, 0], "transition_levels": [{"charges": "+1/0", "above_valence_band_eV": 2.02, "below_conduction_band_eV": 0.1}]}, "structure": {"cell": {"a": 5.702, "c": 10.355}, "sites": [["Mg", "2a", 0, 0, 0], ["Cd", "2c", 0, 0.5, 0.25], ["Si", "2b", 0, 0, 0.5], ["Si", "2d", 0, 0.5, 0.75], ["P", "8g", 0.2056, 0.253, 0.6231]], "relaxed_in": "r²SCAN", "starting_structure": "a calculated one from the Open Quantum Materials Database"}, "ground_state": {"method": "r²SCAN", "program": "our DFT code", "energy_above_hull_meV_per_atom": 0, "magnetic_order": "none"}, "notes_on_the_results": {"notes": ["VASP then ran HSE06 on three of the defect's structures and on the perfect cell, with the atoms held. Those are the states that were stable in r²SCAN or might become so, and the hybrid hasn't tested any other charge. The valence-band top is the perfect cell's highest level, moved by r²SCAN's step from its k-point to the true top, and the gap of 2.1 eV is HSE06's by our DFT code.", "As the Fermi level rises through the gap, the defect's charge goes from +1 to 0. (+1/0) lies 2.02 eV above the valence-band top and 0.10 eV below the conduction-band bottom. No negative state was found to be stable in the gap (though the crossing (0/−1) lies only 0.22 eV inside the conduction band).", "Counting from the valence-band top, the study from r²SCAN's energies, in the same gap, has (+1/0) at 1.99 eV.", "At a charge of +1, it has 4 P at 2.70 Å, where Cd had 4 P at 2.57 Å. At a charge of 0, with one unpaired electron and 57% of the atoms' spin on one Dy, it has 4 P at 2.66 to 2.72 Å, where Cd had 4 P at 2.57 Å, and lies 0.5 Å off the site.", "The 4f electrons of Dy are held in the core, so any band edge, level or trapping that they would bring is left out. At a charge of −1 the extra electrons spread widely from each of the search's usual starting structures that settled in PBEsol, whose conduction band lies too low. So four distorted starting structures were relaxed again at a k-point where that band lies 0.42 eV higher. The lowest structure that kept those electrons localised gave no such state back at the usual k-point, with its atoms held. A DX centre isn't ruled out."]}, "run_times": {"this_property": ["Our DFT code, r²SCAN single point (8 atoms, 4×4×4 k-mesh): 4 s on 4 vCPUs (AMD EPYC 9R05).", "Our DFT code, HSE06 single point with band energies (8 atoms, 4×4×4 k-mesh, bands at 2 k-points): 31 s on 16 vCPUs (AMD EPYC).", "Our DFT code, r²SCAN single point with band energies (8 atoms, 5×5×5 k-mesh, bands at 4 k-points): 8 s on 4 vCPUs (Intel Xeon 6975P-C).", "Our DFT code, r²SCAN DFPT Γ-point phonons, permittivity and Born charges with their ground state (8 atoms, 5×5×5 k-mesh, further k-points of its own for the field's response): 2.2 min on 4 vCPUs (Intel Xeon Platinum 8488C).", "pydefect, finite-size charge corrections, 23 runs: 2 to 3 s each on 4 vCPUs, summing to 51 s.", "Its runs, timed or not, include those on the perfect crystal, and the semilocal search for the defect's structures."]}}